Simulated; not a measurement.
{"title": "HF breaking the last Si–Si back bond of (*Si)SiCl₃, with H₂O as the proton's relay, on Si(111), with one H on each top Si atom", "sort": "cleavage of the last back bond", "process": "chemical etching, by neutral molecules or atoms in a vacuum, with no ions, light or solvent", "equation": "(*Si)SiCl₃ + HF(g) + H₂O(g) → *SiH + H₂O(g) + SiCl₃F(g)", "notation": "A star marks an atom that is bound to the rest of the solid, a dot a dangling bond, and (g) one molecule or atom in the gas.", "surface": "Si(111), with one H on each top Si atom. In place of one H, a further Si atom with Cl, Cl and Cl was bound to the surface.", "molecules": ["HF, hydrogen fluoride", "H₂O, water"], "series": [{"series": "A molecule breaks one of a surface atom's bonds (the etchant: HF; the surface: Si(111), with one H on each top Si atom; the site: 1; the bond: to *Si (a back bond); the atom's end groups: Cl₃; the atom's bonds to the solid: 1; the added atom: Si)", "what_changes": "the proton's relay", "here": "H₂O"}, {"series": "A molecule breaks one of a surface atom's bonds (the etchant: HF; the proton's relay: H₂O; the surface: Si(111), with one H on each top Si atom; the site: 1; the bond: to *Si (a back bond); the atom's bonds to the solid: 1; the added atom: Si)", "what_changes": "the atom's end groups", "here": "Cl₃"}], "method": {"slab": "The slab was cut from the bulk crystal, with 3 bilayers and an H-capped back. The lowest bilayer and its H are held. For this record DFT relaxed all but the 27 held atoms of the slab's 75 (Si₅₅H₁₇Cl₃), in a periodic cell of 11.53 by 11.53 Å at 120° (1.15 nm²) that is 27.5 Å high.", "dft": "Plane-wave PAW DFT, with a cutoff of 570 eV (around which the plane waves fade out), a 2×2 mesh of k-points shifted from Γ by 0.5 and 0.5 of a step, Gaussian smearing of 0.01 eV and a dipole correction. Each gas is one molecule in a box, at the same cutoff. Structures were converged on r²SCAN+rVV10's own forces, to 0.03 eV/Å unless a doubt says otherwise, by our optimiser, in which a learned potential only chooses the next point. Each energy is then a single point with a search for lower electronic states, magnetic ones included. The values in HSE06-D3(BJ), rev-vdW-DF2, RPBE and ωB97M-V are such single points on r²SCAN+rVV10's structures, and not those methods' own minima or saddles. RPBE has no dispersion term, so can put a state that dispersion binds, as it does a large adsorbed molecule, far too high.", "search": "Paths were searched with the potential PET-MAD (PET-MAD-S 1.6, learned from r²SCAN without spin), with D3(BJ) added. From 1 choice of reacting atoms it relaxed 158 poses with the bonds half made, tried to climb from 8 of them to saddles, and drove the bonds from 16 other starts, and found 5 paths, repeats included. 3 of the lowest paths were then tried in DFT. The record gives one that runs downhill from the gas if there is one, and otherwise the lowest, preferring those without side reactions. Each saddle has a negative curvature in DFT, and was followed down on both sides. A lower path, or another reaction altogether, may exist. Any barrier between the gas and the path's start wasn't searched for in DFT. Beside those counts, a second search from 29 new starts, with another learned potential, offered DFT one further path. The lowest product was also sought by a second search, from new starts.", "clusters": "A value “on a cluster” is the slab's in ωB97M-V, plus the named method's less ωB97M-V's on H12Cl3FOSi5, which is cut from each structure around the reacting atoms, with H on its 9 cut bonds. A gas is its own cluster. Those runs are the DFT code's, all-electron and scalar-relativistic, with the functionals in x2c-TZVPPall with added diffuse functions, and with no counterpoise correction. CCSD(T) is on restricted Hartree–Fock orbitals, with a frozen core and frozen natural orbitals, in x2c-TZVPPall, and MP2 adds the step to x2c-QZVPPall with diffuse functions, without extrapolating. Whatever the cluster leaves out, such as most of a molecule's binding by dispersion, stays the hybrid's. As a test of the cut, the change from r²SCAN+rVV10 to ωB97M-V in the reaction energy differs by 0.12 eV between cluster and slab, or 12% of that value.", "zero_point_terms": "They are harmonic, from the vibrations of 13 atoms at and around the reacting bonds, with all the others held.", "warnings": "The optimiser's points go through the program's interface for dynamics, which can warn of a trajectory's energy whenever the search jumps to an unrelated structure. A real change of electronic state at a given structure shows against its single point, and is then listed as a doubt."}, "known_errors": ["Where 17 saddles from the same search were set against experiments, mostly for small molecules on silicon and metals, r²SCAN+rVV10's energy from the gas was off by 0.38 eV on average (70% of their mean size), and too low in 16. Against seven measured activation energies of eliminations from silanes, halodisilanes and germanes in the gas, r²SCAN+rVV10 with zero-point terms was off by 0.18 eV on average (8%), and missed our mark on the changes between like reactions (0.28 eV off, or about 100% of their mean size). On those molecules ωB97M-V (7%) and CCSD(T) (5%) met our marks. The highest step of one atom's removal didn't predict the measured activation energies of eight whole etches of Si and SiO₂, and missed our mark. Three of those, all by halogens or their atoms, had a stage for which no path to a stable product was found, and the other five were off by 0.8 eV on average (about 80%).", "In a random 44 steps with a whole barrier, a harder search from another seed moved that by a mean 0.04 eV (3%), and lowered no highest saddle by over 0.05 eV, but in two it found only a barrier 0.3 or 0.5 eV (5 or 48%) higher. Of eight with a partial or stray path, it lowered one by 1.05 eV (75% of those barriers' mean). Of 11 with no barrier, it gave a saddle in one. ", "Energies are electronic ones, extrapolated to no smearing, with no zero-point, thermal or entropy terms and no spin–orbit coupling. They hold for this slab and coverage, and the slab's size wasn't varied for this case."], "doubts": ["Some of these results are doubtful; see the notes after them."], "reacting_bonds": {"mechanism_searched": "The reacting Si atom gains F, and the Si atom from which it parts gains H. The proton goes by way of H₂O, which takes it and gives up one of its own.", "site_and_mechanism": "by a relay", "bonds_to_form": ["Si72–F76", "O78–H77", "Si46–H79"], "bonds_to_break": ["F76–H77", "O78–H79", "Si72–Si46"]}, "outcome": "One saddle was found on the path.", "values": [{"quantity": "barrier, for a later part of the step", "definition": "The energy of the saddle less that of the adsorbed complex. The path itself starts 0.64 eV above the latter, and no barrier between those two was calculated.", "eV": {"r²SCAN+rVV10": 1.85, "CCSD(T) on a cluster": 2.32, "HSE06-D3(BJ)": 2.07, "rev-vdW-DF2": 1.87, "RPBE": 2.04, "ωB97M-V": 2.16}, "agreement": "The slab's 4 methods with dispersion span 0.31 eV, or 17% of r²SCAN+rVV10's value.", "zero_point_term_to_add_eV": {"r²SCAN+rVV10": -0.03}}, {"quantity": "saddle's energy from the gas, for a later part of the step", "definition": "The energy of the saddle less that of the reactants apart. It's negative where the saddle lies below the gas's level.", "eV": {"r²SCAN+rVV10": 1.06, "CCSD(T) on a cluster": 1.62, "HSE06-D3(BJ)": 1.34, "rev-vdW-DF2": 1.15, "RPBE": 1.8, "ωB97M-V": 1.43}, "agreement": "The slab's 4 methods with dispersion agree on the sign, and span 0.37 eV, or 35% of r²SCAN+rVV10's value. RPBE, without dispersion, has the same sign as r²SCAN+rVV10.", "zero_point_term_to_add_eV": {"r²SCAN+rVV10": 0.12}}, {"quantity": "reverse barrier, for a part of the step", "definition": "The energy of the saddle less that of the path's end.", "eV": {"r²SCAN+rVV10": 2.53, "CCSD(T) on a cluster": 2.98, "HSE06-D3(BJ)": 2.44, "rev-vdW-DF2": 2.39, "RPBE": 3.03, "ωB97M-V": 2.84}, "agreement": "The slab's 4 methods with dispersion span 0.45 eV, or 18% of r²SCAN+rVV10's value.", "zero_point_term_to_add_eV": {"r²SCAN+rVV10": 0.06}}, {"quantity": "adsorption energy", "definition": "The energy of the adsorbed complex less that of the reactants apart. It's negative where the gas binds, before it reacts. Only places near the reacting sites were searched.", "eV": {"r²SCAN+rVV10": -0.79, "CCSD(T) on a cluster": -0.7, "HSE06-D3(BJ)": -0.74, "rev-vdW-DF2": -0.72, "RPBE": -0.25, "ωB97M-V": -0.73}, "agreement": "The slab's 4 methods with dispersion agree on the sign, and span 0.07 eV, or 9% of r²SCAN+rVV10's value. RPBE, without dispersion, has the same sign as r²SCAN+rVV10.", "zero_point_term_to_add_eV": {"r²SCAN+rVV10": 0.15}}, {"quantity": "reaction energy", "definition": "The energy of the products apart less that of the reactants apart. It's negative where the step releases energy. The surface after was relaxed from this path's end, and may not be in its lowest form.", "eV": {"r²SCAN+rVV10": -1.07, "CCSD(T) on a cluster": -0.93, "HSE06-D3(BJ)": -0.62, "rev-vdW-DF2": -0.86, "RPBE": -1.42, "ωB97M-V": -0.96}, "agreement": "The slab's 4 methods with dispersion agree on the sign, and span 0.45 eV, or 42% of r²SCAN+rVV10's value. RPBE, without dispersion, has the same sign as r²SCAN+rVV10.", "zero_point_term_to_add_eV": {"r²SCAN+rVV10": 0.01}}, {"quantity": "reaction energy before anything leaves", "definition": "The energy of the path's end less that of the reactants apart.", "eV": {"r²SCAN+rVV10": -1.47, "CCSD(T) on a cluster": -1.36, "HSE06-D3(BJ)": -1.11, "rev-vdW-DF2": -1.24, "RPBE": -1.23, "ωB97M-V": -1.4}, "agreement": "The slab's 4 methods with dispersion agree on the sign, and span 0.36 eV, or 24% of r²SCAN+rVV10's value. RPBE, without dispersion, has the same sign as r²SCAN+rVV10.", "zero_point_term_to_add_eV": {"r²SCAN+rVV10": 0.07}}, {"quantity": "desorption energy of what leaves", "definition": "The energy of the products apart less that of the path's end. It includes the surface's relaxation afterwards, and no barrier to it was searched for.", "eV": {"r²SCAN+rVV10": 0.41, "CCSD(T) on a cluster": 0.42, "HSE06-D3(BJ)": 0.49, "rev-vdW-DF2": 0.37, "RPBE": -0.19, "ωB97M-V": 0.45}, "agreement": "The slab's 4 methods with dispersion agree on the sign, and span 0.12 eV, or 29% of r²SCAN+rVV10's value. RPBE, without dispersion, has the opposite sign to r²SCAN+rVV10.", "zero_point_term_to_add_eV": {"r²SCAN+rVV10": -0.05}}], "notes": ["A separate search over sites and conformers found no product of this equation alone that lies more than 0.05 eV below this path's.", "No rate is given, since the barrier or the vibrations that were calculated don't support one."], "states": {"about": "All of these are r²SCAN+rVV10's, unless a key names another method. An atom's number is its place in the cell, and a bonded neighbour is any atom within about 1.3 times the sum of the covalent radii, which at a saddle can be a mere contact. Energies count from the surface before the step, with any arriving gas far away. An imaginary wavenumber is from DFT's curvature along a direction that the optimiser's model gave, so its size is a lower limit. Stiff vibrations are the harmonic ones above 1300 cm⁻¹, of the atoms around the reacting bonds alone. Bader's charges are left out where their basins were doubtful, and on a slab with covalent bonds between like atoms, where their signs can mislead. Löwdin's are on another scale, and are too positive by the electrons that their orbitals miss, as their mean shows. A slab's gap and edges are those of the whole thin slab at its k-points, surface states and underside included, so they aren't the material's own. Those points omit Γ, so they can overstate even the slab's gap, and serve only to compare states. Where a molecule has no bound empty level, its LUMO is a state of its box. The dipole is the whole cell's, and is positive where its positive end is on top.", "in_order": [{"state": "the surface before the step", "is": "a minimum", "lengths_Å": {"Si72–Si46": 2.34}, "bonded_neighbours_Å": {"Si46": "Si72 2.34, Si43 2.35, Si45 2.35, Si37 2.35", "Si72": "Cl75 2.05, Cl73 2.05, Cl74 2.05, Si46 2.34"}, "loewdin_charges_e": {"Si46": -0.01, "Si72": 0.92, "mean of all atoms": 0.04}, "gap_eV": {"r²SCAN+rVV10": 1.42, "HSE06-D3(BJ)": 1.85}, "band_edges_from_the_vacuum_eV": {"r²SCAN+rVV10": {"highest_filled": -5.36, "lowest_empty": -3.93}, "HSE06-D3(BJ)": {"highest_filled": -5.62, "lowest_empty": -3.77}}, "dipole_e_Å": -0.2}, {"state": "the first arriving gas", "is": "a molecule of HF", "lengths_Å": {"F76–H77": 0.92}, "stiff_vibrations_per_cm": [4095], "bonded_neighbours_Å": {"F76": "H77 0.92", "H77": "F76 0.92"}, "loewdin_charges_e": {"F76": -0.46, "H77": 0.53, "mean of all atoms": 0.04}, "homo_lumo_gap_eV": {"r²SCAN+rVV10": 9.73, "HSE06-D3(BJ)": 10.74}}, {"state": "the second arriving gas", "is": "a molecule of H₂O", "lengths_Å": {"O78–H79": 0.96}, "stiff_vibrations_per_cm": [1643, 3811, 3912], "bonded_neighbours_Å": {"O78": "H79 0.96, H80 0.96", "H79": "O78 0.96"}, "loewdin_charges_e": {"O78": -0.73, "H79": 0.43, "mean of all atoms": 0.04}, "homo_lumo_gap_eV": {"r²SCAN+rVV10": 7.22, "HSE06-D3(BJ)": 7.97}}, {"state": "the adsorbed complex", "is": "a minimum off the path, the lowest that was found with the gas whole, which may lie at another site", "energy_eV": -0.79, "lengths_Å": {"O78–H77": 1.6, "F76–H77": 0.96, "O78–H79": 0.97, "H79–Cl75": 2.57, "H80–H69": 1.99}, "stiff_vibrations_per_cm": [1639, 3328, 3732, 3807], "bonded_neighbours_Å": {"H69": "Si52 1.50", "Cl75": "Si72 2.07", "F76": "H77 0.96", "H77": "F76 0.96", "O78": "H80 0.96, H79 0.97", "H79": "O78 0.97", "H80": "O78 0.96"}, "loewdin_charges_e": {"H69": -0.09, "Cl75": -0.22, "F76": -0.51, "H77": 0.47, "O78": -0.66, "H79": 0.42, "H80": 0.42, "mean of all atoms": 0.04}, "gap_eV": {"r²SCAN+rVV10": 1.42, "HSE06-D3(BJ)": 1.85}, "dipole_e_Å": -0.27}, {"state": "the path's start", "is": "a minimum", "energy_eV": -0.16, "lengths_Å": {"Si72–F76": 1.68, "O78–H77": 0.99, "Si46–H79": 5.06, "F76–H77": 2.03, "O78–H79": 0.97, "Si72–Si46": 2.38}}, {"state": "the saddle", "is": "a saddle", "energy_eV": 1.06, "lengths_Å": {"Si72–F76": 1.62, "O78–H77": 1.0, "Si46–H79": 2.14, "F76–H77": 2.56, "O78–H79": 1.07, "Si72–Si46": 3.11}, "angles_deg": {"H77–F76–Si72": 116, "Si46–Si72–F76": 74, "F76–H77–O78": 86, "H79–O78–H77": 105, "O78–H79–Si46": 162, "Si72–Si46–H79": 58}, "imaginary_wavenumber_per_cm": 141, "stiff_vibrations_per_cm": [1586, 1592, 1881, 3033, 3193], "bonded_neighbours_Å": {"Si46": "Si43 2.36, Si45 2.38, Si37 2.39", "Si72": "F76 1.62, Cl74 2.05, Cl75 2.07, Cl73 2.11", "F76": "Si72 1.62", "H77": "O78 1.00", "O78": "H80 1.00, H77 1.00, H79 1.07", "H79": "O78 1.07"}, "loewdin_charges_e": {"Si46": -0.21, "Si72": 1.25, "F76": -0.48, "H77": 0.41, "O78": -0.48, "H79": 0.33, "mean of all atoms": 0.04}, "gap_eV": {"r²SCAN+rVV10": 1.42, "HSE06-D3(BJ)": 1.84}, "dipole_e_Å": 0.06}, {"state": "the path's end", "is": "a minimum", "energy_eV": -1.47, "lengths_Å": {"Si72–F76": 1.57, "O78–H77": 0.96, "Si46–H79": 1.49, "F76–H77": 2.94, "O78–H79": 2.62, "Si72–Si46": 4.83}, "stiff_vibrations_per_cm": [1634, 2189, 3780, 3883], "bonded_neighbours_Å": {"Si46": "H79 1.49, Si37 2.34, Si45 2.34, Si43 2.35", "Si72": "F76 1.57, Cl75 2.01, Cl73 2.02, Cl74 2.02", "F76": "Si72 1.57", "H77": "O78 0.96", "O78": "H80 0.96, H77 0.96", "H79": "Si46 1.49"}, "loewdin_charges_e": {"Si46": 0.15, "Si72": 1.43, "F76": -0.46, "H77": 0.41, "O78": -0.72, "H79": -0.05, "mean of all atoms": 0.04}, "gap_eV": {"r²SCAN+rVV10": 1.42, "HSE06-D3(BJ)": 1.85}, "dipole_e_Å": 0.04}, {"state": "the surface after the step", "is": "a minimum", "lengths_Å": {"Si46–H79": 1.5}, "stiff_vibrations_per_cm": [2146], "bonded_neighbours_Å": {"Si46": "H79 1.50, Si37 2.35, Si45 2.35, Si43 2.35", "H79": "Si46 1.50"}, "loewdin_charges_e": {"Si46": 0.15, "H79": -0.05, "mean of all atoms": 0.04}, "gap_eV": {"r²SCAN+rVV10": 1.42, "HSE06-D3(BJ)": 1.85}, "band_edges_from_the_vacuum_eV": {"r²SCAN+rVV10": {"highest_filled": -5.04, "lowest_empty": -3.62}, "HSE06-D3(BJ)": {"highest_filled": -5.27, "lowest_empty": -3.43}}, "dipole_e_Å": 0.0}, {"state": "the first leaving gas", "is": "a molecule of H₂O", "lengths_Å": {"O78–H77": 0.96}, "stiff_vibrations_per_cm": [1641, 3810, 3912], "bonded_neighbours_Å": {"H77": "O78 0.96", "O78": "H80 0.96, H77 0.96"}, "loewdin_charges_e": {"H77": 0.43, "O78": -0.73, "mean of all atoms": 0.04}, "homo_lumo_gap_eV": {"r²SCAN+rVV10": 7.22, "HSE06-D3(BJ)": 7.97}}, {"state": "the second leaving gas", "is": "a molecule of SiCl₃F", "lengths_Å": {"Si72–F76": 1.57}, "bonded_neighbours_Å": {"Si72": "F76 1.57, Cl73 2.01, Cl74 2.01, Cl75 2.01", "F76": "Si72 1.57"}, "loewdin_charges_e": {"Si72": 1.44, "F76": -0.46, "mean of all atoms": 0.07}, "homo_lumo_gap_eV": {"r²SCAN+rVV10": 7.46, "HSE06-D3(BJ)": 8.18}}]}, "structures": {"about": "Positions in Å of the reacting groups and the atoms that hold them, with the vacuum along +z. The minima and saddles are r²SCAN+rVV10's. The slab is periodic in its plane, so two bonded atoms may be printed a cell apart.", "the path's start": "Si37 5.76 5.53 13.82; Si43 1.94 5.54 13.78; Si45 3.86 2.23 13.84; Si46 3.84 4.45 14.64; Si72 3.78 4.61 17.01; Cl73 5.05 5.98 18.26; Cl74 2.40 3.50 18.08; Cl75 5.39 3.16 17.23; F76 2.74 5.94 16.91; H77 2.90 7.97 17.03; O78 3.62 8.32 17.62; H79 4.18 8.88 17.06; H80 4.19 7.45 17.91", "the saddle": "Si37 5.71 5.52 13.83; Si43 1.94 5.50 13.80; Si45 3.86 2.27 13.87; Si46 3.80 4.45 14.80; Si72 2.88 3.84 17.71; Cl73 3.69 4.98 19.29; Cl74 1.38 2.63 18.43; Cl75 4.38 2.42 17.55; F76 1.90 5.01 17.16; H77 3.04 7.23 16.61; O78 3.89 6.79 16.95; H79 3.97 5.89 16.37; H80 3.74 6.47 17.87", "the path's end": "Si37 5.77 5.55 13.76; Si43 1.92 5.54 13.77; Si45 3.85 2.22 13.77; Si46 3.85 4.44 14.52; Si72 2.48 2.84 18.88; Cl73 2.19 3.95 20.53; Cl74 1.66 1.02 19.16; Cl75 4.43 2.64 18.44; F76 1.72 3.50 17.66; H77 2.90 6.17 17.35; O78 3.41 5.92 18.13; H79 3.86 4.44 16.01; H80 3.05 6.46 18.84"}, "notes_on_the_results": {"doubts": ["The path's start lies 0.64 eV above the adsorbed complex. No path up to it was converged, so a higher saddle may lie there.", "At the path's start F76–H77 parted already. No saddle was located for that, and one may lie higher."]}, "run_times": ["relaxations with the learned potential PET-MAD and D3(BJ) (75 atoms): 45 s on 8 vCPUs (AMD EPYC).", "r²SCAN+rVV10 relaxation, with the learned potential PET-MAD choosing the steps, 12 runs (72 to 80 atoms): 24 to 93 s each on 16 vCPUs (AMD EPYC, AMD EPYC 9755, Intel Xeon, Intel Xeon 6975P-C).", "r²SCAN+rVV10 single point, with a search for lower electronic states, 15 runs (72 to 80 atoms): 38 to 186 s each on 16 vCPUs (AMD EPYC, AMD EPYC 9755, Intel Xeon).", "search for the step's paths with the learned potential PET-MAD and D3(BJ) (80 atoms): 1,775 s on 16 vCPUs (AMD EPYC).", "starts for a second search with the learned potential PET-MAD and D3(BJ) (80 atoms): 135 s on 8 vCPUs (Intel Xeon).", "searches for saddles and their ends with a learned potential, and not DFT (80 atoms): 285 s on one shared H100.", "single points on a second search's paths with the learned potential PET-MAD and D3(BJ) (80 atoms): 29 s on 4 vCPUs (Intel Xeon).", "r²SCAN+rVV10 relaxation of a molecule in the DFT code, with the learned potential PET-MAD choosing the steps, 5 runs (2 to 5 atoms): 11 to 95 s each on 8 vCPUs (AMD EPYC, Intel Xeon).", "r²SCAN+rVV10 single point of a molecule in the DFT code, with a search for lower electronic states, 5 runs (2 to 5 atoms): 12 to 107 s each on 8 vCPUs (AMD EPYC, Intel Xeon).", "r²SCAN+rVV10 search for saddles and their ends in the DFT code, with the learned potential PET-MAD choosing the steps (80 atoms): 642 s on 16 vCPUs (AMD EPYC).", "search for the lowest product with the learned potential PET-MAD and D3(BJ), 2 runs (77 to 80 atoms): 93 to 98 s each on 16 vCPUs (AMD EPYC, Intel Xeon).", "first guesses at the step's saddles with the learned potential PET-MAD and D3(BJ) (77 atoms): 236 s on 16 vCPUs (AMD EPYC).", "relaxations with a learned potential, and not DFT (72 atoms): 7 s on one shared H100.", "checks of the proposed structures with the learned potential PET-MAD and D3(BJ) (77 atoms): 32 s on 8 vCPUs (AMD EPYC).", "rev-vdW-DF2 single point of a molecule in the DFT code, with a search for lower electronic states, 4 runs (2 to 5 atoms): 9 to 51 s each on 8 vCPUs (AMD EPYC, Intel Xeon).", "RPBE single point of a molecule in the DFT code, with a search for lower electronic states, 4 runs (2 to 5 atoms): 6 to 24 s each on 8 vCPUs (AMD EPYC, AMD EPYC 9755, Intel Xeon).", "HSE06-D3(BJ) single point of a molecule in the DFT code, with a search for lower electronic states, 4 runs (2 to 5 atoms): 12 to 41 s each on 8 vCPUs (AMD EPYC, AMD EPYC 9755).", "ωB97M-V single point of a molecule in the DFT code, with a search for lower electronic states, 4 runs (2 to 5 atoms): 30 to 180 s each on 8 vCPUs (AMD EPYC, AMD EPYC 9755, Intel Xeon).", "rev-vdW-DF2 single point, with a search for lower electronic states (75 atoms): 61 s on 16 vCPUs (AMD EPYC).", "RPBE single point, with a search for lower electronic states (75 atoms): 54 s on 16 vCPUs (Intel Xeon).", "HSE06-D3(BJ) single point, with a search for lower electronic states (75 atoms): 436 s on 16 vCPUs (Intel Xeon 6975P-C).", "ωB97M-V single point, with a search for lower electronic states (75 atoms): 2,537 s on 16 vCPUs (Intel Xeon).", "rev-vdW-DF2 single points on 4 structures in the DFT code, with a search for lower electronic states (80 atoms): 195 s on 16 vCPUs (AMD EPYC).", "RPBE single points on 4 structures in the DFT code, with a search for lower electronic states (80 atoms): 297 s on 16 vCPUs (Intel Xeon).", "HSE06-D3(BJ) single points on 4 structures in the DFT code, with a search for lower electronic states (80 atoms): 2,058 s on 16 vCPUs (Intel Xeon).", "ωB97M-V single points on 4 structures in the DFT code, with a search for lower electronic states (80 atoms): 10,290 s on 16 vCPUs (AMD EPYC 9755).", "r²SCAN+rVV10 force constants by finite differences in the DFT code, 5 runs (72 to 80 atoms): 469 to 1,373 s each on 16 vCPUs (AMD EPYC, Intel Xeon).", "r²SCAN+rVV10 force constants by finite differences in the DFT code, 4 runs (2 to 5 atoms): 25 to 246 s each on 8 vCPUs (AMD EPYC, Intel Xeon).", "single points of a molecule or a capped cluster in HSE06-D3(BJ), ωB97M-V, r²SCAN+rVV10, in a triple-zeta basis, in the DFT code, 9 runs (2 to 22 atoms): 3 to 73 s each on 8 vCPUs (AMD EPYC, Intel Xeon).", "CCSD(T) of a molecule or a capped cluster in a triple-zeta basis, with MP2 in a quadruple-zeta one, in the DFT code (17 atoms): 71 s on 16 vCPUs (AMD EPYC).", "CCSD(T) of a molecule or a capped cluster in a triple-zeta basis, with MP2 in a quadruple-zeta one, in the DFT code, 5 runs (2 to 14 atoms): 4 to 49 s each on 8 vCPUs (AMD EPYC, Intel Xeon).", "CCSD(T) of a molecule or a capped cluster in a triple-zeta basis, with MP2 in a quadruple-zeta one, in the DFT code, 3 runs (22 atoms): 82 to 144 s each on 32 vCPUs (AMD EPYC, AMD EPYC 9755, Intel Xeon)."]}